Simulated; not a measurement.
{"formula": "RbFeF4", "space_group": "Pbcm", "property": "Bader charges", "method": {"name": "r²SCAN+U (U = 2.5 eV on Fe), with Bader's analysis of the density", "program": "our DFT code", "known_error": "In our tests on over 100 crystals, our DFT code's and VASP's mean charges of an element differed by 0.01 e in the median, and by about 0.3 e at most, in perchlorates, where our DFT code's match a calculation with all the electrons."}, "notes": ["A Bader charge is not an oxidation state: in a salt it's usually smaller, and in an alloy it also counts how the atoms share the space.", "Our own script averages the atoms' charges, and gives any maximum of the density on a bond between two like atoms of a non-metal or metalloid to those atoms.", "The remaining notes are on the crystal's structure and ground state.", "In our tests on five chlorides and bromides, the gap in r²SCAN with a U was up to 1.5 eV too narrow. We have tested no fluoride, whose gap may be several eV too narrow.", "r²SCAN+U can choose the wrong magnetic order, or give one to a crystal that really has none."], "structure": {"cell": {"a": 6.206, "b": 7.67, "c": 7.715}, "sites": [["Rb", "4d", 0.4864, 0.2053, 0.25], ["Fe", "4a", 0, 0, 0], ["F", "4c", 0.0875, 0.25, 0], ["F", "4d", 0.069, 0.514, 0.25], ["F", "8e", 0.2873, 0.5568, 0.5463]], "relaxed_in": "r²SCAN+U (U = 2.5 eV on Fe)", "starting_structure": "a measured one from the Crystallography Open Database"}, "values": {"mean_charges_e": {"Rb": 0.92, "Fe": 2.15, "F": -0.77}, "mean_basin_volumes_Å3": {"Rb": 25.0, "Fe": 7.3, "F": 14.9}}, "ground_state": {"method": "r²SCAN+U", "program": "our DFT code", "energy_above_hull_meV_per_atom": 0, "magnetic_order": "antiferromagnetic"}, "run_times": {"this_property": ["Our DFT code, r²SCAN+U single point with Bader charges (48 atoms, 75 k-points, spin-polarised): 63 s on 16 vCPUs (AMD EPYC)."]}}